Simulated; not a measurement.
{"formula": "PbF2", "space_group": "Fm-3m", "property": "relaxed structure and ground state", "method": {"name": "vdW-DF3-opt2", "program": "VASP 6.6.1", "in_general": "The crystal is relaxed with density functional theory in VASP, a plane-wave PAW code, using vdW-DF3-opt2, a nonlocal van der Waals functional, with spin. DFT starts from a learned potential's guess (PET-MAD or PET-OMat) where that lies near the starting structure, and from the starting structure too where the guess goes far. A few collinear magnetic orders are tried wherever a moment survives, and the relaxation keeps the starting symmetry unless such an order lowers it. All this is at 0 K, for perfectly ordered crystals, without zero-point energy, spin–orbit coupling or a Hubbard U. VASP gives the energies, forces and stresses, and our own optimiser moves the atoms and the cell, with the stress corrected for the finite cutoff.", "caveats": ["Spin–orbit coupling, which is left out, may narrow this gap. In our tests on 186 insulators with lead, pooled over methods from PBE and r²SCAN to hybrids and G₀W₀, it took 0.3 eV off the gap in the median, and up to 1.4."]}, "structure": {"cell": {"a": 5.937}, "sites": [["Pb", "4a", 0, 0, 0], ["F", "8c", 0.25, 0.25, 0.25]], "relaxed_in": "vdW-DF3-opt2", "starting_structure": "a measured one from the Crystallography Open Database", "before_relaxation": {"space_group": "Fm-3m", "cell": {"a": 5.94}, "sites": [["Pb", "4a", 0, 0, 0], ["F", "8c", 0.25, 0.25, 0.25]]}}, "values": {"volume_Å3_per_atom": 17.44, "density_g_per_cm3": 7.78, "formation_energy_eV_per_atom": -2.472, "band_gap_eV": 4.38, "least_direct_gap_eV": 4.54, "magnetic_order": "none"}, "measured": ["Measured at an unlisted temperature: a = 5.940 Å (Achary and Tyagi, Powder Diffraction, 2005; COD 9014557). The relaxed volume is 0.1% smaller."], "notes_on_the_results": {"notes": ["Relaxed PbF₂: space group Fm-3m, 3 atoms in the primitive cell, 17.44 Å³ per atom, 7.78 g/cm³", "Neighbours: Pb has 8 F at 2.57 Å [PbF₈ cube]. F has 4 Pb at 2.57 Å.", "Formation energy: −2.472 eV per atom, from fcc Pb (space group Fm-3m) and F₂ molecules.", "Magnetism: no moments survive from a start with parallel spins.", "Band gap (vdW-DF3-opt2): 4.38 eV, indirect, from W to X. The least direct gap is 4.54 eV, at X. Spin–orbit coupling, which is left out, may narrow this gap. In our tests on 186 insulators with lead, pooled over methods from PBE and r²SCAN to hybrids and G₀W₀, it took 0.3 eV off the gap in the median, and up to 1.4."]}, "run_times": {"this_calculation": ["VASP, vdW-DF3-opt2 single point (3 atoms, 5×5×5 k-mesh, spin-polarised, light settings): 13 s on 16 vCPUs (Intel Xeon).", "The learned potential PET-OMat, finite-difference Hessian to precondition DFT's relaxation, 2 runs (3 atoms): 8 to 9 s each on 4 vCPUs (AMD EPYC).", "VASP, vdW-DF3-opt2 relaxation, 2 runs (3 atoms, 3 steps): 30 s (5×5×5 k-mesh) and 40 s (7×7×7 k-mesh) on 16 vCPUs (AMD EPYC).", "VASP, vdW-DF3-opt2 single point with band energies (3 atoms, 6×6×6 k-mesh, bands at 56 k-points): 23 s on 16 vCPUs (AMD EPYC).", "Together these used 29 vCPU-minutes."]}}